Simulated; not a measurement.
{"formula": "ZnFeF4", "space_group": "Cmmm", "property": "infrared spectrum", "method": {"name": "r²SCAN+U (U = 2.5 eV on Fe), from the harmonic vibrations at Γ and the Born charges, with those charges from Berry phases, and with the electronic permittivity in HSE06", "program": "dft", "known_error": "In our tests of r²SCAN on 200 measured infrared and Raman lines of 41 crystals, half of the frequencies were within 1.6% and nine in ten within 7%, soft ones worst, but no intensity was compared with a measurement; none of those tests was on a magnet."}, "notes": ["In our tests HSE06's electronic permittivity was 5% below the measured one in MnO, and 7 to 25% below PBEsol+U's in four oxides.", "By symmetry, the optical modes are 2Ag + 2B1g + B2g + B3g, seen in Raman spectra alone; and 3B1u + 3B2u + 3B3u, seen in infrared spectra alone.", "Only a few kinds of bond are examined in naming a mode's motion, so it may also stretch others.", "The lines are at their harmonic, transverse frequencies. Stability away from Γ wasn't calculated. Intensities are areas, averaged over directions and for a mole of the formula as it's written. A relative one has the largest as 100, and is null where symmetry forbids the line. Brackets give the direction of the field that is absorbed. Only the main shares of the kinetic energy are given.", "The remaining notes are on the crystal's structure and ground state.", "In our tests on five chlorides and bromides, the gap in r²SCAN with a U was up to 1.5 eV too narrow. We have tested no fluoride, whose gap may be several eV too narrow.", "r²SCAN+U can choose the wrong magnetic order, or give one to a crystal that really has none."], "caution": "Some of these results are doubtful; see the notes after them.", "structure": {"cell": {"a": 6.653, "b": 6.655, "c": 3.219}, "sites": [["Zn", "2a", 0, 0, 0], ["Fe", "2c", 0.5, 0, 0.5], ["F", "4g", 0.2972, 0, 0], ["F", "4j", 0, 0.1962, 0.5]], "relaxed_in": "r²SCAN+U (U = 2.5 eV on Fe)", "starting_structure": "a calculated one from the Alexandria database"}, "values": {"infrared_active_lines": 9, "strongest_line_cm-1": 287, "its_intensity_km_per_mol": 400, "total_intensity_km_per_mol": 1393, "highest_polar_longitudinal_frequency_cm-1": 538, "lines": [{"frequency_cm-1": 59, "symmetry": "B1g", "relative_intensity": null, "raman_active": true, "kinetic_energy": "F 100%"}, {"frequency_cm-1": 125, "symmetry": "B1u (∥ c)", "relative_intensity": 1, "raman_active": false, "kinetic_energy": "Zn 46%, Fe 37%, F 17%"}, {"frequency_cm-1": 149, "symmetry": "B2u (∥ b)", "relative_intensity": 40, "raman_active": false, "kinetic_energy": "F 72%, Zn 24%"}, {"frequency_cm-1": 182, "symmetry": "B3u (∥ a)", "relative_intensity": 34, "raman_active": false, "kinetic_energy": "F 75%, Fe 20%"}, {"frequency_cm-1": 222, "symmetry": "B3g", "relative_intensity": null, "raman_active": true, "kinetic_energy": "F 100%", "motion": "stretches Zn–F"}, {"frequency_cm-1": 231, "symmetry": "B1g", "relative_intensity": null, "raman_active": true, "kinetic_energy": "F 100%"}, {"frequency_cm-1": 254, "symmetry": "B2u (∥ b)", "relative_intensity": 0, "raman_active": false, "kinetic_energy": "Fe 49%, Zn 42%"}, {"frequency_cm-1": 266, "symmetry": "B3u (∥ a)", "relative_intensity": 0, "raman_active": false, "kinetic_energy": "Zn 52%, Fe 46%"}, {"frequency_cm-1": 282, "symmetry": "B2g", "relative_intensity": null, "raman_active": true, "kinetic_energy": "F 100%", "motion": "stretches Fe–F"}, {"frequency_cm-1": 287, "symmetry": "B1u (∥ c)", "relative_intensity": 100, "raman_active": false, "kinetic_energy": "F 67%, Zn 19%", "motion": "stretches Zn–F"}, {"frequency_cm-1": 343, "symmetry": "Ag", "relative_intensity": null, "raman_active": true, "kinetic_energy": "F 100%", "motion": "stretches Zn–F and Fe–F"}, {"frequency_cm-1": 367, "symmetry": "B1u (∥ c)", "relative_intensity": 17, "raman_active": false, "kinetic_energy": "F 77%, Fe 22%", "motion": "stretches Fe–F"}, {"frequency_cm-1": 387, "symmetry": "B2u (∥ b)", "relative_intensity": 83, "raman_active": false, "kinetic_energy": "F 80%, Fe 19%", "motion": "stretches Fe–F"}, {"frequency_cm-1": 428, "symmetry": "B3u (∥ a)", "relative_intensity": 72, "raman_active": false, "kinetic_energy": "F 84%", "motion": "stretches Zn–F and Fe–F"}, {"frequency_cm-1": 514, "symmetry": "Ag", "relative_intensity": null, "raman_active": true, "kinetic_energy": "F 100%", "motion": "stretches Fe–F and Zn–F"}]}, "ground_state": {"method": "r²SCAN+U", "program": "dft", "energy_above_hull_meV_per_atom": 7, "magnetic_order": "antiferromagnetic"}, "notes_on_the_results": {"notes": ["The second strongest line, at 387 cm⁻¹, is 83% as strong as the strongest, so a small error could make them change places.", "The Born charges, as means over directions and each element's atoms, are 2.31 for Zn, 2.27 for Fe and −1.15 for F. A line's dipole needn't follow from the mean Born charges, since their principal values run from −1.60 to −0.71 for F."]}, "run_times": {"this_property": ["r²SCAN+U finite-difference Γ-point phonons with their ground state (12 atoms, 108 k-points, spin-polarised): 6.5 min on 16 vCPUs (AMD EPYC).", "r²SCAN+U single point with Berry-phase polarisation, 7 runs (12 atoms, 225 k-points, spin-polarised): 10 to 32 s each on 4 vCPUs (AMD EPYC), summing to 2.5 min.", "r²SCAN+U single point with Berry-phase polarisation, 4 runs (12 atoms, 225 k-points, spin-polarised): 14 to 46 s each on 16 vCPUs (AMD EPYC), summing to 1.8 min.", "HSE06 single point (12 atoms, 32 k-points, spin-polarised): 45 s on 16 vCPUs (AMD EPYC).", "HSE06 DFPT permittivity and Born charges with their ground state (12 atoms, 32 k-points, further k-points of its own for the field's response, spin-polarised): 2.0 min on 16 vCPUs (AMD EPYC).", "Together these used 3.1 vCPU-hours."]}}